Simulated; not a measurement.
{"formula": "LaPdSbO6", "space_group": "P-31c", "property": "surface energy and band edges", "of": {"face": "(0 0 0 1)", "termination": "half a plane of La, with 3 O at 1.51 Å beneath it as cut"}, "method": {"name": "r²SCAN on a slab, with HSE06 for the band edges that are marked so", "program": "dft", "known_error": "In our tests on ten faces, ionisation energies were on average 0.4 eV off in HSE06 and 0.8 in r²SCAN, and up to 1.1 and 1.7 too low (MgO), and seven faces' affinities 0.3 and 0.4 eV off on average, and up to 0.9 and 1.2; the surface energy is untested."}, "notes": ["The band edges are the crystal's own, and leave out the face's states in the gap.", "The cut leaves half of one plane on each side, and a face that ends in a whole plane can have very different values.", "The cut breaks 12.7 La–O (2.44 Å) bonds per nm², for the two new faces together.", "The slab is bare and stoichiometric. A learned potential (PET-OMat) chose its cut and starting positions, from which r²SCAN relaxed it, with its middle held. A reconstruction may have been missed.", "The values leave out spin–orbit coupling.", "The remaining notes are on the crystal's structure and ground state.", "In our tests on compounds of Rh, Ir, Pd, Pt or Au with oxygen or a halogen, the gap in r²SCAN was typically 30 to 50% narrower than HSE06's, which may itself be too wide."], "caution": "Some of these results are doubtful; see the notes after them.", "values": {"surface_energy_J_per_m2": 1.37, "ionisation_energy_eV": 4.58, "electron_affinity_eV": 2.31, "ionisation_energy_hse06_eV": 5.45, "electron_affinity_hse06_eV": 1.83, "gap_at_face_eV": 1.83, "filled_surface_states_above_valence_top_eV": 0.43, "tensile_surface_stress_averaged_over_directions_N_per_m": -1.6, "outer_atoms_move_out_from_slab_middle_A": {"La": -0.59}}, "structure": {"cell": {"a": 5.232, "c": 10.473}, "sites": [["La", "2b", 0, 0, 0], ["Pd", "2c", "1/3", "2/3", 0.25], ["Sb", "2d", "2/3", "1/3", 0.25], ["O", "12i", 0.0012, 0.3673, 0.6446]], "relaxed_in": "r²SCAN", "starting_structure": "a guess, made by putting other elements into another crystal's structure, and relaxing or resizing it with learned potentials", "slab": {"atoms": 72, "thickness_A": 20.9, "surface_cell": {"a": 5.23, "b": 9.06, "gamma": 90.0}}}, "ground_state": {"method": "r²SCAN", "program": "dft", "energy_above_hull_meV_per_atom": 0, "magnetic_order": "none"}, "notes_on_the_results": {"notes": ["The surface stress isn't converged with thickness: a thinner slab gives -1.2 N/m."]}, "run_times": {"this_property": ["The learned potential PET-OMat, first guess at the structure, which DFT may not use (18 atoms): 12 s on 4 vCPUs (Intel Xeon).", "The learned potential PET-OMat, screening and relaxations of candidate slabs, 3 runs (at most 128 atoms): from 80 s (1 face) to 9.7 min (13 faces) on 16 vCPUs, summing to 13 min.", "r²SCAN relaxation in a fixed cell, 6 runs (cell with vacuum): from 15 s (36 atoms, 8 k-points, 5 steps) to 3.2 min (90 atoms, 15 k-points, 8 steps) on 16 vCPUs, summing to 7.7 min.", "r²SCAN single point, 13 runs: from 14 s (54 atoms, 8 k-points, cell with vacuum) to 5.4 min (90 atoms, 66 k-points, cell with vacuum) on 16 vCPUs, summing to 16 min.", "r²SCAN single point, 3 runs (18 atoms): from 23 s (48 k-points) to 66 s (180 k-points) on 4 vCPUs (Intel Xeon), summing to 2.5 min.", "r²SCAN single point with band energies, 3 runs (bands at 22 k-points, cell with vacuum): from 43 s (72 atoms, 12 k-points) to 3.7 min (90 atoms, 18 k-points) on 16 vCPUs, summing to 8.0 min.", "r²SCAN single point with band energies, 2 runs (18 atoms, bands at 1 k-point): 11 s (32 k-points) and 12 s (48 k-points) on 4 vCPUs (Intel Xeon).", "HSE06 single point with band energies (18 atoms, 48 k-points, bands at 3 k-points): 17 s on 16 vCPUs (AMD EPYC).", "HSE06 single point, 3 runs (cell with vacuum): from 1.8 min (36 atoms, 6 k-points) to 6.0 min (54 atoms, 8 k-points) on 16 vCPUs (Intel Xeon), summing to 14 min.", "Together these used 16 vCPU-hours.", "These runs were for 4 cuts of its faces together."]}}